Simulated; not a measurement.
{"formula": "NiPtS4", "space_group": "C2/m", "property": "band gap", "method": {"name": "HSE06, without phonons or spin–orbit coupling, but for the values that name the coupling", "program": "dft", "known_error": "In our tests HSE06 closed several narrow gaps, of up to 0.3 eV, and an optical one of 0.75 eV. A zero can also be false where the real crystal has a lower symmetry."}, "notes": ["The calculation keeps the crystal's symmetry, so it could miss a gap that needs orbitals or charges to order, or atoms to pair."], "values": {"band_gap_eV": 0.0, "band_gap_with_spin_orbit_eV": 0.0}, "structure": {"cell": {"a": 11.635, "b": 3.466, "c": 5.966, "beta": 120.49}, "sites": [["Ni", "2a", 0, 0, 0], ["Pt", "2d", 0, 0.5, 0.5], ["S", "4i", 0.1206, 0, 0.4403], ["S", "4i", 0.3821, 0, 0.0372]], "relaxed_in": "r²SCAN+rVV10", "starting_structure": "a calculated one from the Alexandria database"}, "ground_state": {"method": "r²SCAN+rVV10", "program": "dft", "energy_above_hull_meV_per_atom": 78, "band_gap_eV": 0.0, "band_gap_with_spin_orbit_eV": 0.0, "magnetic_order": "none"}, "notes_on_the_results": {"notes": ["The valence and conduction bands overlap, by at least 0.26 eV.", "When HSE06 is made self-consistent with spin–orbit coupling, any gap is still under 0.05 eV."]}, "run_times": {"this_property": ["HSE06 single point with band energies (6 atoms, 135 k-points, bands at 7 k-points): 17 s on 16 vCPUs (AMD EPYC).", "HSE06 single point (6 atoms, 135 k-points): 12 s on 16 vCPUs (AMD EPYC).", "HSE06+SOC single point with band energies (6 atoms, 135 k-points, bands at 2 k-points): 95 s on 16 vCPUs (AMD EPYC).", "Together these used 33 vCPU-minutes."]}}